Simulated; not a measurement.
{"formula": "Sr2RhAu", "space_group": "P2_1/m", "property": "optical response and colour of a metal", "method": {"name": "r²SCAN", "program": "dft", "known_error": "In our tests on 21 metals, its reflectance near 633 nm missed the measured one by 4 percentage points in the median, but by 19 to 28 in copper, TiN and AuAl₂, and in an earlier test by 38 in VN."}, "notes": ["The spectrum is that of independent particles, without local fields or spin–orbit coupling. The free electrons' damping isn't calculated, but taken as 0.1 eV. The transitions between bands are smeared by 0.1 eV, and their lifetimes, which would smooth peaks and dips, are left out.", "A reflectance is a flat surface's at normal incidence, and the colour is that of its mirror reflection in daylight. They and ε are means over polarisations. The film is free-standing and has that mean ε, and the sunlight is AM1.5G. The sphere is far smaller than the wavelength, and a value for a range is a mean over photon energy. The dip is the lowest clear local minimum from 390 to 750 nm, and its place is only rough.", "r²SCAN puts the filled d bands of Au too high, so any transitions from them begin too low, in a true metal by some tenths of an eV.", "The lowest plasmon is taken as the first energy at which ε₁ rises through zero with an ε₂ under 2, or under 5 if that zero is sharp. The strongest peak of energy loss can lie far higher."], "structure": {"cell": {"a": 6.059, "b": 4.482, "c": 8.589, "beta": 109.96}, "sites": [["Sr", "2e", 0.201, 0.25, 0.4245], ["Sr", "2e", 0.7202, 0.25, 0.9346], ["Rh", "2e", 0.1539, 0.25, 0.7812], ["Au", "2e", 0.6401, 0.25, 0.2855]], "relaxed_in": "r²SCAN", "starting_structure": "a calculated one from the Alexandria database"}, "values": {"unscreened_plasma_energy_of_free_electrons_eV": 1.92, "least_unscreened_plasma_energy_over_polarisations_eV": 1.47, "polarisation_of_plasmon_and_onset": "in the direction in which the crystal conducts best", "lowest_plasmon_eV": 5.79, "interband_onset_eV": null, "reflectance_percent": {"450 nm": 48, "550 nm": 49, "633 nm": 48, "650 nm": 48}, "permittivity_at_633_nm": {"ε1": 1.1, "ε2": 15}, "dip_in_reflectance": {"wavelength_nm": 480, "reflectance_percent": 47}, "interband_ε2": {"0.5 eV": 32, "0.75 eV": 29, "1 eV": 30, "1.25 eV": 22, "1.5 eV": 19, "2 eV": 15, "3 eV": 10, "5 eV": 3.3}, "colour_CIELAB": {"L*": 75, "a*": 0, "b*": 0, "C*": 1}, "sunlight_absorbed_by_an_opaque_piece_percent": 49, "daylight_through_a_10_nm_film_percent": 31, "width_of_hyperbolic_range_eV": 0.0, "absorption_of_a_small_sphere_in_water_um2_per_um3": {"400 to 700 nm": 20, "700 to 1350 nm": 6.2}, "mean_interband_ε2_from_800_to_2500_nm": 26}, "ground_state": {"method": "r²SCAN", "program": "dft", "energy_above_hull_meV_per_atom": 36, "magnetic_order": "none"}, "notes_on_the_results": {"notes": ["The free electrons' plasma energy is 1.92 eV (2.2 along b, 2.0 at 22° from a and 1.5 at 42° from c). The plasmon is given for light polarised in the direction in which the crystal conducts best. That polarisation's ε₁ first rises through zero at 0.36 eV, but with an ε₂ of 69 that is too damped to count as a plasmon. The lowest zero that is sharp, or has little loss, is the plasmon at 5.79 eV.", "Up to 8 eV, the mean ε₂ of the transitions between bands has a local peak of 3.5 at 7.1 eV. For light polarised in the direction in which the crystal conducts best, the ε₂ of the transitions between bands is already over 1 at 0.3 eV, the lowest energy that is looked at, so no onset is given. A clear window, in which it stays under 1 just above the plasmon, is looked for only where the plasmon lies under 5 eV.", "At 633 nm, by axis, ε is −3.5 + 18i along b, 1.8 + 13i at 52° from c and 5.0 + 14i at 32° from a. Depending on the polarisation, the reflectance runs from 43 to 56%, a contrast of 13 points.", "Between 0.5 and 5 eV, a small sphere of it in water absorbs with its most prominent peak at 4.48 eV, where its cross-section for each volume is 97 μm² per μm³ and ε is −2.5 + 2.5i for the polarisation that absorbs most. The sphere's plasmon needs ε₁ near −3.5 and a small ε₂.", "From 0.98 eV to 3.03 eV, ε₁ is negative for one polarisation and positive for another, and that is the widest of several such stretches. But to count as hyperbolic it has to be larger in size than ε₂ in both, and no such range is 0.05 eV wide. Within that stretch it comes nearest at 1.68 eV, where ε is −7.0 + 20i along b and 6.1 + 14i at 18° from a."]}, "run_times": {"this_property": ["r²SCAN single point with independent-particle optics (8 atoms, 270 k-points, 135-point k-mesh for the optics, 148 bands, k·p interpolation between the k-points): 2.1 min on 4 vCPUs (AMD EPYC)."]}}